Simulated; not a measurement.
{"formula": "C12H22Br2MgN10O6", "space_group": "P-1", "property": "band gap", "method": {"name": "HSE06, without phonons or spin–orbit coupling, but for the values that name the coupling", "program": "dft", "known_error": ""}, "notes": ["Coordinates of k are in the reciprocal axes of the conventional cell."], "values": {"band_gap_eV": 3.86, "gap_type": "indirect, but nearly direct", "valence_top_at": "zone-boundary point k = (0.5, −0.5, 0.5)", "conduction_bottom_at": "zone-boundary point k = (0, 0.5, −0.5)", "least_direct_gap_eV": 3.88, "least_direct_gap_at": "zone-boundary point k = (0.5, −0.5, 0.5)", "band_gap_with_spin_orbit_eV": 3.82}, "structure": {"cell": {"a": 6.992, "b": 8.783, "c": 9.418, "alpha": 94.17, "beta": 90.18, "gamma": 111.11}, "sites": [["Mg", "1a", 0, 0, 0], ["C", "2i", 0.1915, 0.4764, 0.3265], ["C", "2i", 0.2423, 0.5097, 0.47], ["C", "2i", 0.3337, 0.0815, 0.5329], ["C", "2i", 0.3983, 0.6545, 0.5167], ["C", "2i", 0.4494, 0.7254, 0.276], ["C", "2i", 0.4951, 0.2348, 0.5806], ["O", "2i", 0.0549, 0.1845, 0.8653], ["O", "2i", 0.2318, 0.9424, 0.9019], ["O", "2i", 0.2174, 0.1641, 0.1454], ["N", "2i", 0.1018, 0.8449, 0.5319], ["N", "2i", 0.1177, 0.8913, 0.4019], ["N", "2i", 0.2369, 0.9622, 0.6167], ["N", "2i", 0.2626, 0.0395, 0.3985], ["N", "2i", 0.2965, 0.585, 0.2357], ["H", "2i", 0.0039, 0.1714, 0.7651], ["H", "2i", 0.0719, 0.3667, 0.2815], ["H", "2i", 0.1232, 0.3016, 0.8888], ["H", "2i", 0.1582, 0.4222, 0.5434], ["H", "2i", 0.2353, 0.9449, 0.7962], ["H", "2i", 0.2515, 0.8416, 0.921], ["H", "2i", 0.2433, 0.126, 0.2376], ["H", "2i", 0.2634, 0.5609, 0.1269], ["H", "2i", 0.3531, 0.2255, 0.112], ["H", "2i", 0.4359, 0.6825, 0.6296], ["H", "2i", 0.4776, 0.1979, 0.8081], ["Br", "2i", 0.2919, 0.584, 0.8932]], "relaxed_in": "r²SCAN+rVV10", "starting_structure": "a measured one from the Crystallography Open Database"}, "ground_state": {"method": "r²SCAN+rVV10", "program": "dft", "energy_above_hull_meV_per_atom": 198, "band_gap_eV": 3.06, "magnetic_order": "none"}, "notes_on_the_results": {"notes": ["The gap with spin–orbit coupling is HSE06's, less the 0.04 eV that the coupling takes from the gap in r²SCAN on this structure.", "The remaining notes are on the crystal's structure and ground state.", "Its volume ends 6% smaller than in the measured structure from which it began. The calculation leaves out thermal and zero-point expansion."]}, "run_times": {"this_property": ["HSE06 single point with band energies (53 atoms, 12 k-points, bands at 6 k-points): 18 s on 16 vCPUs (AMD EPYC).", "r²SCAN single point, 2 runs (53 atoms): 7 s (24 k-points) and 13 s (72 k-points) on 16 vCPUs (AMD EPYC).", "r²SCAN single point with band energies, 3 runs (53 atoms, 24 k-points): from 14 s (bands at 47 k-points) to 22 s (bands at 106 k-points) on 16 vCPUs, summing to 52 s.", "r²SCAN+SOC single point with band energies (53 atoms, 24 k-points, with a search for the band edges over many further k-points): 45 s on 16 vCPUs (Intel Xeon).", "Together these used 36 vCPU-minutes.", "Of these, the runs added for a study of the band edges with spin–orbit coupling (methods run: r²SCAN, r²SCAN+SOC) used 31 vCPU-minutes.", "A calculation may also rest on runs that weren't added for it."]}}